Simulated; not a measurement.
{"formula": "NiTa2O6", "space_group": "P4_2/mnm", "property": "Bader charges", "method": {"name": "r²SCAN+U (U = 2.4 eV on Ni), with Bader's analysis of the density", "program": "our DFT code", "known_error": "In our tests on over 100 crystals, our DFT code's and VASP's mean charges of an element differed by 0.01 e in the median, and by about 0.3 e at most, in perchlorates, where our DFT code's match a calculation with all the electrons."}, "notes": ["A Bader charge is not an oxidation state: in a salt it's usually smaller, and in an alloy it also counts how the atoms share the space.", "Our own script averages the atoms' charges, and gives any maximum of the density on a bond between two like atoms of a non-metal or metalloid to those atoms.", "The values leave out spin–orbit coupling.", "The remaining notes are on the crystal's structure and ground state.", "In our tests on oxides of divalent Mn or Ni, the gap in r²SCAN with a U was mostly too narrow, by up to 1.8 eV.", "r²SCAN+U can choose the wrong magnetic order, or give one to a crystal that really has none."], "values": {"mean_charges_e": {"Ni": 1.4, "Ta": 3.06, "O": -1.25}, "mean_basin_volumes_Å3": {"Ni": 8.9, "Ta": 8.9, "O": 12.5}}, "structure": {"cell": {"a": 4.73, "c": 9.114}, "sites": [["Ni", "2a", 0, 0, 0], ["Ta", "4e", 0, 0, 0.3314], ["O", "4f", 0.31, 0.31, 0], ["O", "8j", 0.2971, 0.2971, 0.3255]], "relaxed_in": "r²SCAN+U (U = 2.4 eV on Ni)", "starting_structure": "a measured one from the Crystallography Open Database"}, "ground_state": {"method": "r²SCAN+U", "program": "our DFT code", "energy_above_hull_meV_per_atom": 0, "magnetic_order": "antiferromagnetic"}, "run_times": {"this_property": ["Our DFT code, r²SCAN+U single point with Bader charges (36 atoms, 96 k-points, spin-polarised): 80 s on 16 vCPUs (AMD EPYC)."]}}